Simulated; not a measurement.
{"formula": "TaPd8Al2", "space_group": "Immm", "property": "Bader charges", "method": {"name": "r²SCAN, with Bader's analysis of the density", "program": "our DFT code", "known_error": "In our tests on over 100 crystals, our DFT code's and VASP's mean charges of an element differed by 0.01 e in the median, and by about 0.3 e at most, in perchlorates, where our DFT code's match a calculation with all the electrons."}, "notes": ["Sites are numbered by element in the order of the structure's list, and are given only where an element's atoms differ by 0.05 e or more.", "A Bader charge is not an oxidation state: in a salt it's usually smaller, and in an alloy it also counts how the atoms share the space.", "Our own script averages the atoms' charges, and gives any maximum of the density on a bond between two like atoms of a non-metal or metalloid to those atoms.", "Electrons between the atoms, as in an electride, count as an atom's unless the density has a maximum there.", "The values leave out spin–orbit coupling."], "values": {"mean_charges_e": {"Ta": 1.62, "Pd": -0.68, "Al": 1.89}, "charges_of_unlike_sites_e": {"Pd1": -0.57, "Pd2": -0.44, "Pd3": -0.85}, "mean_basin_volumes_Å3": {"Ta": 12.8, "Pd": 17.7, "Al": 6.2}}, "structure": {"cell": {"a": 3.983, "b": 6.884, "c": 12.144}, "sites": [["Ta", "2a", 0, 0, 0], ["Pd", "4h", 0, 0.2028, 0.5], ["Pd", "4j", 0.5, 0, 0.1471], ["Pd", "8l", 0, 0.2768, 0.1635], ["Al", "4i", 0, 0, 0.3147]], "relaxed_in": "r²SCAN", "starting_structure": "a calculated one from the Alexandria database"}, "ground_state": {"method": "r²SCAN", "program": "our DFT code", "energy_above_hull_meV_per_atom": 35, "magnetic_order": "none"}, "run_times": {"this_property": ["Our DFT code, r²SCAN single point with Bader charges (11 atoms, 540 k-points): 43 s on 4 vCPUs (AMD EPYC)."]}}